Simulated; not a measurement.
{"formula": "Li5TaO5", "space_group": "C2/m", "property": "point defect", "of": {"defect": "W on Ta's site"}, "method": {"name": "HSE06 supercell at one k-point, with the atoms held where r²SCAN left them after a search in PBEsol, and corrected for its size", "program": "VASP 6.6.1, with our DFT code for the band gap and the permittivities, and pydefect 0.10.1 for the correction", "known_error": "Twenty donors' levels were 0.13 eV from measured ones on average, but the eight deeper than 0.1 eV were 0.3 off and the worst 1.2."}, "notes": ["Charges from +1 to −1 were calculated, in a supercell of 88 atoms whose images lie 9.7 Å apart. There, at one mean-value k-point, away from Γ, VASP relaxed eleven defect structures with PBEsol, and then, with r²SCAN, the best at each charge that the defect held. A relaxation stops, often at its first step in the second functional, once it is predicted to gain under 4 meV more in the first or 8 meV in the second, and that gain is counted. One that runs out of steps may have up to 50 meV left. The size correction (after Kumagai and Oba) uses a static permittivity of 12 to 33 by axis.", "Where W has a partly filled d or f shell, its levels are less sure, since its structures and spins come from semilocal functionals, and a hybrid too can misplace such a shell.", "Each charge's spin was chosen at a k-point that splits degenerate levels, and in PBEsol unless another came close there, so a higher one may be the true one. Only the nearest neighbours are listed, so longer bonds may be left out.", "In such a compound of Ta, HSE06's gap may be too wide as well as too narrow, and the levels' depths err with it.", "Spin–orbit coupling is left out, though it is strong in the 5d shell of W, so any level or spin that involves that shell is less sure.", "The remaining notes are on the crystal's structure and ground state.", "In a wide-gap oxide of Ti, V, Nb, Ta, Mo or W, the gap in r²SCAN is typically 0 to 15% below the measured edge of absorption, by our tests."], "caution": "The crystal's structure or ground state is in some doubt; see the notes after the results.", "structure": {"cell": {"a": 9.709, "b": 3.993, "c": 5.794, "beta": 108.64}, "sites": [["Li", "2a", 0, 0, 0], ["Li", "4i", 0.2856, 0, 0.1535], ["Li", "4i", 0.3081, 0, 0.6393], ["Ta", "2c", 0, 0, 0.5], ["O", "2d", 0, 0.5, 0.5], ["O", "4i", 0.1459, 0, 0.3265], ["O", "4i", 0.1569, 0, 0.8177]], "relaxed_in": "r²SCAN", "starting_structure": "a calculated one from the Materials Project"}, "values": {"host_band_gap_eV": 5.37, "stable_charges": [1, 0, -1], "transition_levels": [{"charges": "+1/0", "above_valence_band_eV": 3.55, "below_conduction_band_eV": 1.82}, {"charges": "0/-1", "above_valence_band_eV": 4.44, "below_conduction_band_eV": 0.92}]}, "ground_state": {"method": "r²SCAN", "program": "our DFT code", "energy_above_hull_meV_per_atom": 4, "magnetic_order": "none"}, "notes_on_the_results": {"notes": ["VASP then ran HSE06 on three of the defect's structures and on the perfect cell, with the atoms held. Those are the states that were stable in r²SCAN or might become so, with any other spin that lay lowest in PBEsol but that neither of the two could hold, and the hybrid hasn't tested any other charge. The valence-band top is the perfect cell's highest level, moved by r²SCAN's step from its k-point to the true top, and the gap of 5.4 eV is HSE06's by our DFT code. These values leave out spin–orbit coupling, which narrows the ground state's gap by 0.05 eV.", "As the Fermi level rises through the gap, the defect's charge goes from +1 to 0, then −1. (+1/0) lies 3.55 eV above the valence-band top and 1.82 eV below the conduction-band bottom. (0/−1) lies 4.44 eV above the valence-band top and 0.92 eV below the conduction-band bottom.", "Counting from the valence-band top, the study from r²SCAN's energies, in the same gap, has (+1/0) at 3.73 eV; (0/−1) at 4.52 eV.", "At a charge of +1, it has 6 O at 1.92 to 1.94 Å, where Ta had 6 O at 1.99 Å. At a charge of 0, with one unpaired electron and 80% of the atoms' spin on one W, it has 6 O at 1.92 to 2.01 Å, where Ta had 6 O at 1.99 Å. At a charge of −1, with two unpaired electrons and 83% of the atoms' spin on one W, it has 6 O at 2.00 to 2.03 Å, where Ta had 6 O at 1.99 Å.", "The remaining notes are on the crystal's structure and ground state.", "Learned potentials relaxed some other structures of this formula and put them higher, and DFT didn't calculate them, so one may still be lower."]}, "run_times": {"this_property": ["Our DFT code, r²SCAN single point (11 atoms, 100 k-points): 6 s on 4 vCPUs (AMD EPYC).", "Our DFT code, HSE06 single point with band energies (11 atoms, 50 k-points, bands at 5 k-points): 25 s on 16 vCPUs (AMD EPYC).", "Our DFT code, r²SCAN single point with band energies (11 atoms, 240 k-points, bands at 4 k-points): 8 s on 4 vCPUs (AMD EPYC).", "Our DFT code, r²SCAN DFPT Γ-point phonons, permittivity and Born charges with their ground state (11 atoms, 100 k-points, further k-points of its own for the field's response): 19 s on 16 vCPUs (AMD EPYC).", "pydefect, finite-size charge corrections, 13 runs: 2 to 3 s each on 4 vCPUs (AMD EPYC), summing to 37 s.", "Its runs, timed or not, include those on the perfect crystal, and the semilocal search for the defect's structures."]}}